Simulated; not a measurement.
{"formula": "Sr8P5F", "space_group": "I-4", "property": "Seebeck coefficient against doping and temperature", "of": {"carriers": "electrons"}, "method": {"name": "Boltzmann equation at a constant relaxation time, on HSE06's bands with spin–orbit coupling, as our own script fitted them to its levels and r²SCAN's", "program": "The DFT code and BoltzTraP2 26.3.1", "known_error": "In our only tests with gaps over 1 eV in r²SCAN, on three oxides and TiCoSb, whose gaps reach 2.2 eV, it fell short of all 14 measured coefficients, typically by a third."}, "notes": ["BoltzTraP2 interpolated the bands from 81 k-points that symmetry leaves distinct, and misses further points near the edges by about 1 meV.", "Each mass is that of one parabolic band with as many electrons and the same conductivity or Seebeck coefficient.", "The values without an axis are for grains of all orientations side by side.", "While one sign of carrier conducts, the coefficient depends on how the relaxation time changes with energy, and not on its length. The second set of values has scattering in proportion to the density of states, which in doped crystals missed measurements by more, nearly always falling short, and sometimes had the wrong sign.", "The highest power factor is sought among the dopings of 10¹⁷ to 10²¹ per cm³ that give the coefficient the carriers' own sign, and leave the Fermi level within 0.5 eV of the gap.", "Doping only moves the Fermi level in the static crystal's bands, which is crude at 10²¹ per cm³. Phonon drag and polarons are left out, and whether the crystal can be so doped or so heated isn't calculated.", "The remaining notes are on the crystal's structure and ground state.", "The gap in r²SCAN+rVV10 is typically 20 to 30% too narrow, by our tests."], "caution": "Some of these results are doubtful; see the notes after them.", "values": {"net_doping_per_cm3": [1e+18, 1e+19, 1e+20, 1e+21], "seebeck_coefficient_microvolt_per_K": {"300 K": [-364, -180, -59, null], "600 K": [-465, -272, -114, -29], "900 K": [-530, -334, -160, -42]}, "seebeck_coefficient_with_scattering_by_density_of_states_microvolt_per_K": {"300 K": [-303, -126, -20, null], "600 K": [-396, -204, -51, 28], "900 K": [-453, -258, -84, 30]}, "seebeck_coefficient_by_axis_microvolt_per_K": {"a": {"300 K": [-360, -176, -55, null], "600 K": [-458, -265, -107, -23], "900 K": [-520, -325, -151, -36]}, "c": {"300 K": [-368, -184, -62, null], "600 K": [-471, -278, -119, -32], "900 K": [-536, -340, -165, -46]}}, "conductivity_over_relaxation_time_1e18_per_ohm_m_s": {"300 K": [0.078, 0.75, 5.9, null], "600 K": [0.067, 0.65, 5.4, 26], "900 K": [0.056, 0.55, 4.8, 23]}, "conductivity_over_relaxation_time_by_axis_1e18_per_ohm_m_s": {"a": {"300 K": [0.051, 0.49, 3.5, null], "600 K": [0.042, 0.41, 3.2, 13], "900 K": [0.034, 0.33, 2.8, 12]}, "c": {"300 K": [0.13, 1.3, 11, null], "600 K": [0.12, 1.1, 9.9, 51], "900 K": [0.1, 0.99, 8.8, 45]}}, "undoped_seebeck_coefficient_microvolt_per_K": {"900 K": -431}, "undoped_seebeck_coefficient_with_scattering_by_density_of_states_microvolt_per_K": {"900 K": -870}, "undoped_seebeck_coefficient_by_axis_microvolt_per_K": {"a": {"900 K": -116}, "c": {"900 K": -744}}, "undoped_conductivity_over_relaxation_time_1e18_per_ohm_m_s": {"900 K": 0.00015}, "undoped_conductivity_over_relaxation_time_by_axis_1e18_per_ohm_m_s": {"a": {"900 K": 0.00012}, "c": {"900 K": 0.00023}}, "undoped_carriers_of_each_sign_per_cm3": {"900 K": 2000000000000000.0}, "fermi_level_above_the_conduction_band_bottom_eV": {"300 K": [-0.04, 0.03, 0.18, null], "600 K": [-0.15, -0.02, 0.16, 0.5], "900 K": [-0.28, -0.1, 0.12, 0.47]}, "conductivity_mass_in_electron_masses": {"300 K": [0.36, 0.38, 0.48, null], "600 K": [0.42, 0.43, 0.52, 1.1], "900 K": [0.5, 0.51, 0.59, 1.2]}, "seebeck_mass_in_electron_masses": {"300 K": [0.37, 0.37, 0.43, null], "600 K": [0.4, 0.41, 0.46, 0.49], "900 K": [0.44, 0.45, 0.48, 0.47]}, "highest_power_factor_over_relaxation_time_1e10_W_per_m_K2_s": {"300 K": 2.6, "600 K": 7.2, "900 K": 12}, "doping_at_that_power_factor_per_cm3": {"300 K": 2e+19, "600 K": 7e+19, "900 K": 1e+20}, "seebeck_coefficient_at_that_power_factor_microvolt_per_K": {"300 K": -134, "600 K": -133, "900 K": -145}, "gap_of_these_bands_eV": 1.68}, "structure": {"cell": {"a": 9.104, "c": 9.268}, "sites": [["Sr", "8g", 0.0632, 0.1873, 0.3035], ["Sr", "8g", 0.0734, 0.311, 0.9264], ["P", "2a", 0, 0, 0], ["P", "8g", 0.1309, 0.2501, 0.6169], ["F", "2c", 0, 0.5, 0.25]], "relaxed_in": "r²SCAN+rVV10", "starting_structure": "a calculated one from the Alexandria database"}, "ground_state": {"method": "r²SCAN+rVV10", "program": "dft", "energy_above_hull_meV_per_atom": 49, "magnetic_order": "none"}, "notes_on_the_results": {"notes": ["The bands are r²SCAN's, corrected by a fit to HSE06's own levels at 35 k-points. Near the edges the fit misses a point that is left out of it by about 2 meV, on average.", "The bands have a gap of 1.68 eV, against a gap of 1.37 eV in r²SCAN with spin–orbit coupling.", "Within 0.3 eV of their bottom, the conduction bands have minima at Γ (one valley).", "The undoped values hang on the gap, and the coefficient above all on the assumption that electrons and holes have the same relaxation time. At 900 K they hold only for a perfect crystal, since a real one's defects can outnumber so few carriers. At 900 K the coefficient can be tens of μV/K off, since the sums count no state over 18 kT from the Fermi level. At 300 and 600 K the gap is too wide for the sums to give them.", "A null Seebeck coefficient at one doping is where the Fermi level would lie over 0.5 eV beyond the gap, which wasn't calculated."]}, "run_times": {"this_property": ["r²SCAN single point, 2 runs (14 atoms): 21 s (3×3×3 k-mesh) and 34 s (96 k-points) on 4 vCPUs.", "r²SCAN single point with band energies, 2 runs (14 atoms, 3×3×3 k-mesh): 11 s (bands at 3 k-points) and 58 s (bands at 44 k-points) on 4 vCPUs (Intel Xeon).", "r²SCAN+SOC single point with band energies, 5 runs (14 atoms, 3×3×3 k-mesh): from 10 s (bands at 3 k-points) to 44 s (bands at 54 k-points) on 16 vCPUs (AMD EPYC), summing to 1.8 min.", "Gaussian-process model of a hybrid's correction to the bands, 3 runs: 1 to 2 s each on 4 vCPUs (Intel Xeon), summing to 5 s.", "HSE06+SOC single point with band energies, 2 runs (14 atoms, 16 k-points, light settings): 2.7 min (bands at 12 k-points) and 3.6 min (bands at 18 k-points) on 16 vCPUs (AMD EPYC).", "BoltzTraP2, band interpolation and Boltzmann transport (14 atoms, 30 bands, 81 irreducible k-points): 10 s on 4 vCPUs (Intel Xeon).", "BoltzTraP2, band interpolation and search for valleys (14 atoms, 30 bands, 81 irreducible k-points): 5 s on 4 vCPUs (Intel Xeon).", "Together these used 2.3 vCPU-hours."]}}